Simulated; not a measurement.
{"formula": "Ba2PrSbO6", "space_group": "R-3", "property": "elastic stiffness", "method": {"name": "r²SCAN, from the stresses under small strains with the atoms relaxed, at 0 K", "program": "our DFT code", "known_error": "In our tests of r²SCAN on semiconductors and insulators without moments, the bulk modulus was typically 6% from the measured one (167 crystals), and the shear modulus 4%, mostly too high (57)."}, "notes": ["The values leave out spin–orbit coupling.", "The remaining notes are on the crystal's structure and ground state.", "Pr is calculated as trivalent, with its 4f electrons held in the core, so their moment and levels are left out. Its PAW file is pslibrary's, regenerated with an added f projector that was set by agreement with VASP.", "Pr's filled 4f level can really lie above the anions' bands, and narrow the gap greatly.", "The gap in r²SCAN is usually too narrow, unless a real 4f level lies inside it.", "The ground state's values with spin–orbit coupling are our DFT code's without it, plus the changes that VASP finds in r²SCAN, since our DFT code can't add it with our PAW files that hold 4f electrons in the core."], "caution": "Some of these results are doubtful; see the notes after them.", "structure": {"cell": {"a": 6.116, "c": 14.831}, "sites": [["Ba", "6c", 0, 0, 0.2514], ["Pr", "3a", 0, 0, 0], ["Sb", "3b", 0, 0, 0.5], ["O", "18f", 0.0296, 0.4686, 0.2441]], "relaxed_in": "r²SCAN", "starting_structure": "a calculated one from the Materials Project"}, "values": {"bulk_modulus_GPa": null, "shear_modulus_GPa": null, "young_modulus_GPa": null, "poisson_ratio": null, "elastically_stable": null, "elastic_constants_GPa": null, "density_g_per_cm3": 6.57}, "measured": ["Measured on PrBa2SbO6 (Fm-3m): density 6.676 g/cm³."], "ground_state": {"method": "r²SCAN", "program": "our DFT code", "energy_above_hull_meV_per_atom": 0, "magnetic_order_without_4f_moments": "none"}, "notes_on_the_results": {"notes": ["A strain of about 1% moves atoms by up to 0.21 Å, too far for the stresses to be taken as linear in it, so there are no reliable elastic constants. The crystal is very soft along that motion, or unstable. Atoms of the site O move furthest, one of them roughly along [111], under the strain ε₃ = +1%, ε₄ = +1.5% (x along a and y in the plane of a and b).", "A linear fit to the stresses all the same gives, in GPa, C₁₁ = 170, C₁₂ = 123, C₁₃ = 106, C₃₃ = 175, C₄₄ = 51.5, C₁₄ = −2.4, C₁₅ = 17.5 (atoms relaxed under strains of about 1%, x along a and y in the plane of a and b). Hill's mean of those gives a bulk modulus of 132 GPa and a shear modulus of 31.5 GPa. These numbers may be far off, and don't count as results."]}, "run_times": {"this_property": ["Our DFT code, r²SCAN relaxation in a fixed cell for the elastic constants, 4 runs (10 atoms, 5×5×5 k-mesh): from 28 s to 2.7 min (both of those: 6 steps) on 4 vCPUs, summing to 4.4 min."]}}